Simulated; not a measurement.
{"formula": "FrAgPaSe3", "space_group": "Cmcm", "property": "band gap", "method": {"name": "HSE06, without phonons or spin–orbit coupling", "program": "dft", "known_error": "We have no test on such magnets, and in our tests on four magnetic dioxides of actinides HSE06 missed the measured gap by 0.3 eV on average."}, "notes": ["Whether the gap is direct is judged in the zone of the magnetic cell, which is twice as large as the crystal's primitive cell and folds its bands.", "Spin–orbit coupling, which is left out, splits a partly filled f shell, and may change this gap markedly.", "The remaining notes are on the crystal's structure and ground state.", "Nearly all the compounds of Fr from which the hull is built are copies of like elements' compounds, so a missing competing phase is likelier than usual.", "Few compounds of Pa have been made, so a missing competing phase is likelier than usual.", "A partly filled 5f shell has several states in r²SCAN, and a calculation can end in one that is up to 0.1 eV per atom above the lowest, with another gap and another ranking of the magnetic orders.", "r²SCAN puts the filled 5f levels of protactinium too high and the empty ones too low, so the real gap may be much wider than r²SCAN's.", "r²SCAN+rVV10 can choose the wrong magnetic order, or give one to a crystal that really has none."], "caution": "The crystal's structure or ground state is in some doubt; see the notes after the results.", "values": {"band_gap_eV": 2.62, "gap_type": "indirect, but nearly direct", "least_direct_gap_eV": 2.64, "band_gap_with_spin_orbit_eV": null}, "structure": {"cell": {"a": 4.285, "b": 15.914, "c": 10.982}, "sites": [["Fr", "4c", 0, 0.2553, 0.25], ["Ag", "4c", 0, 0.5416, 0.25], ["Pa", "4a", 0, 0, 0], ["Se", "4c", 0, 0.9422, 0.25], ["Se", "8f", 0, 0.3806, 0.5405]], "relaxed_in": "r²SCAN+rVV10", "starting_structure": "a guess, made by putting other elements into another crystal's structure, with its cell estimated from like compounds, by learned potentials and a fit to DFT's volumes"}, "ground_state": {"method": "r²SCAN+rVV10", "program": "dft", "energy_above_hull_meV_per_atom": 5, "band_gap_eV": 0.86, "band_gap_with_spin_orbit_eV": 0.69, "magnetic_order": "antiferromagnetic"}, "notes_on_the_results": {"notes": ["HSE06 with spin–orbit coupling isn't set up here for magnets. The change that the coupling makes in r²SCAN+rVV10 would leave a gap of 2.46 eV, but what it does to this partly filled shell there needn't hold in HSE06.", "The remaining notes are on the crystal's structure and ground state.", "The ground state's moments on protactinium are the spins alone, without the orbital moments that spin–orbit coupling brings. The real moments on protactinium, and their order, may be quite different, or they may vanish.", "The ground state's band edges weren't searched for again with spin–orbit coupling, so its gap with that may be too wide."]}, "run_times": {"this_property": ["HSE06 single point with band energies, 2 runs (24 atoms, 6 k-points, bands at 3 k-points, spin-polarised): 13 to 18 min each on 32 vCPUs (Intel Xeon).", "PBEsol+U single point, 2 runs (24 atoms, 4 k-points, spin-polarised): 42 s to 11 min each on 4 vCPUs (Intel Xeon).", "PBEsol+U search for the lowest filling of the orbitals (24 atoms, 4 k-points, spin-polarised, light settings): 6.9 min on 4 vCPUs (Intel Xeon).", "Together these used 18 vCPU-hours."]}}